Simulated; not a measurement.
{"formula": "Pd6AgAu", "space_group": "P4/mmm", "property": "magnetic ground state among collinear orders", "method": {"name": "r²SCAN", "program": "dft", "known_error": "On metals with no moment on V to Ni or in an f shell in our tests, it told rightly whether a magnet has a net moment or is an antiferromagnet in 4 of 7, gave moments to 7 of 18 that have no magnetic order, and made weak magnets' moments several times too large. Its competing phases and elements may have used any of our builds. Put on one zero, their energies agreed within 0.13 meV per atom in nine of ten, but about one magnetic run in fifty ended in another state."}, "notes": ["The moments are spins alone, and a site's is that within a sphere whose radius is about 0.4 of its atom's shortest bond.", "A label such as Pd1 counts that element's sites, in the structure's order.", "The values with spin–orbit coupling rest on a further run, with no atom moved and the spins started along c. All the others leave it out."], "caution": "Some of these results are doubtful; see the notes after them.", "values": {"magnetic_order": "ferromagnetic", "kind_of_order_is_decided_in_this_method": false, "net_moment_μB_per_formula_unit": 0.96, "magnetisation_T": 0.09, "site_moments_μB": {"Pd1": 0.19, "Pd2": 0.16, "Pd3": 0.17}, "spin_polarisation_at_fermi_level_percent": -15, "with_spin_orbit": {"sizes_of_spin_moments_μB": {"Pd": 0.2}, "net_spin_moment_μB_per_formula_unit": 1.18}, "without_it_on_the_same_k_points": {"sizes_of_spin_moments_μB": {"Pd": 0.22}, "net_spin_moment_μB_per_formula_unit": 1.29}, "list_of_orders": [{"order": "parallel spins", "energy_meV_per_magnetic_atom": 0}, {"order": "no moments", "energy_meV_per_magnetic_atom": 2.2}]}, "structure": {"cell": {"a": 3.947, "c": 7.958}, "sites": [["Pd", "1a", 0, 0, 0], ["Pd", "1b", 0, 0, 0.5], ["Pd", "4i", 0, 0.5, 0.2492], ["Ag", "1c", 0.5, 0.5, 0], ["Au", "1d", 0.5, 0.5, 0.5]], "relaxed_in": "r²SCAN", "starting_structure": "a calculated one from the Alexandria database"}, "ground_state": {"method": "r²SCAN", "program": "dft", "energy_above_hull_meV_per_atom": 9}, "notes_on_the_results": {"notes": ["By their coarse meshes of k-points, the list's energies can be several meV off.", "The polarisation is averaged over about 0.1 eV, and is negative since it favours the minority spin.", "The magnetic order is undecided, since the lowest states are too close to rank with confidence. One of them has no moments, and the values are for another. DFT often gives a metal weak moments that the real one lacks, so this one's may not be real.", "This is the lowest state found from seven collinear starts. The list's distances and energies, per Pd, are from rougher runs with fewer k-points, on the structure relaxed from parallel spins. With the two compared states relaxed and with the full k-points, the best other state lies 0.8 meV per Pd higher.", "Its states at the Fermi level have no value with spin–orbit coupling, since the ground state and the further runs with it and without it don't all have the same net moment, which may or may not be the coupling's doing."]}}